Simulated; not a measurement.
{"formula": "Sc2TiCo2", "space_group": "Immm", "property": "magnetic ground state among collinear orders", "method": {"name": "r²SCAN", "program": "dft", "known_error": "On metals with no moment on V to Ni or in an f shell in our tests, it told rightly whether a magnet has a net moment or is an antiferromagnet in 4 of 7, gave moments to 7 of 18 that have no magnetic order, and made weak magnets' moments several times too large. Its competing phases and elements may have used any of our builds. Put on one zero, their energies agreed within 0.13 meV per atom in nine of ten, but about one magnetic run in fifty ended in another state."}, "notes": ["The moments are spins alone, and a site's is that within a sphere whose radius is about 0.4 of its atom's shortest bond.", "r²SCAN puts the magnetic metals Cr, Fe and Co too low in energy beside many of their compounds, so one that has been made can seem unstable, most of all where that element is among its competing phases.", "Plain r²SCAN's moments in the antiferromagnetic metals that we tested were about right where the measured ones are large, but 1 to 2 μB too high where those are about 2 μB or less. Plain r²SCAN also gives moments, small or large, to many metals that have no magnetic order."], "caution": "Some of these results are doubtful; see the notes after them.", "values": {"magnetic_order": "antiferromagnetic", "kind_of_order_is_decided_in_this_method": false, "net_moment_μB_per_formula_unit": 0.0, "site_moments_μB": {"Ti": [0.25, -0.25], "Co": [0.2, -0.2]}, "list_of_orders": [{"order": "the ground state's order (spins opposed in half of the Co–Ti pairs at 2.38 Å and all of the Co–Co pairs at 3.71 Å)", "energy_meV_per_magnetic_atom": -1.7}, {"order": "spins opposed in all of the Co–Co pairs at 3.71 Å (no moment on Ti and 0.4 μB on Co)", "energy_meV_per_magnetic_atom": -1.4}, {"order": "no moments", "energy_meV_per_magnetic_atom": 0}]}, "structure": {"cell": {"a": 3.724, "b": 5.275, "c": 8.343}, "sites": [["Sc", "4i", 0, 0, 0.2958], ["Ti", "2b", 0, 0.5, 0.5], ["Co", "4g", 0, 0.2834, 0]], "relaxed_in": "r²SCAN", "starting_structure": "a calculated one from the Alexandria database"}, "ground_state": {"method": "r²SCAN", "program": "dft", "energy_above_hull_meV_per_atom": 122}, "notes_on_the_results": {"notes": ["By their coarse meshes of k-points, the list's energies can be several meV off.", "The magnetic order is undecided, since the lowest states are too close to rank with confidence. The values are for one of them. Spins are parallel out to 2.29 Å, and opposed in half of the Co–Ti pairs at 2.39 Å and in all of the Co–Co pairs at 2.99 Å. DFT often gives a metal weak moments that the real one lacks, so this one's may not be real.", "This is the lowest state found from 11 collinear starts. The list's distances and energies, per Ti or Co atom, are from rougher runs with fewer k-points, on the structure relaxed from parallel spins. With the two compared states relaxed and with the full k-points, this state lies 2.7 meV per Ti or Co atom below the state without moments."]}}